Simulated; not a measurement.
{"formula": "Tl2TeO2F4", "space_group": "C2/m", "property": "orbital make-up of the electronic states", "method": {"name": "r²SCAN+rVV10, with Löwdin's projections of the states", "program": "our DFT code", "known_error": "In our tests on 61 crystals, our DFT code and VASP agreed within 0.05 eV on a centre and 1 point on a share nine times in ten, but another choice of orbitals often changes a share by 10 to 60% of itself, and typically moves a centre by 0.1 eV, or by 0.3 for an early metal's d and 0.7 for a metal's p."}, "notes": ["Our DFT code projects the states on free atoms' orbitals, made orthogonal by Löwdin's method, and our own script averages over energy, so counts and shares are approximate.", "A shell's centre is the mean energy of the middle 80% of its filled states, over all its element's atoms, and its marks are the means around their 10% and 90% points. Its count includes its share of the bonds, so a formally empty shell has one too.", "What a shell has below the lowest energy that is counted, as in the 2s bands of N, O and F, is left out, so its count can be short.", "Energies are from the valence-band top, and states are counted down to −12 eV, or −17 for Tl 6s and Te 5s. A shell may have gaps between its marks, so its centre is a mean and needn't be a level. Weight in a distant band can pull a mark far out, and the centre too.", "The shares of the highest filled and the lowest empty state are means over any states that are degenerate with them. Those within 0.3 eV can differ, since a flatter band nearby can outweigh that state.", "The rest of the states lies in shells that aren't named, such as most elements' outer s, or in no orbital, as between the atoms.", "These states are calculated without spin–orbit coupling, which would split Te 5p and Tl 6p.", "The remaining notes are on the crystal's structure and ground state.", "The gap in r²SCAN+rVV10 is typically 20 to 30% too narrow, by our tests."], "caution": "The crystal's structure or ground state is in some doubt; see the notes after the results.", "values": {"filled_shells": {"Tl 6s": {"electrons_per_atom": 1.9, "centre_eV": -2.29, "lower_mark_eV": -5.1, "upper_mark_eV": -0.3}, "Tl 6p": {"electrons_per_atom": 0.5, "centre_eV": -3.42, "lower_mark_eV": -5.8, "upper_mark_eV": -0.9}, "Te 5s": {"electrons_per_atom": 0.7, "centre_eV": -9.83, "lower_mark_eV": -10.1, "upper_mark_eV": -5.7}, "Te 5p": {"electrons_per_atom": 1.2, "centre_eV": -6.13, "lower_mark_eV": -7.0, "upper_mark_eV": -2.7}, "O 2p": {"electrons_per_atom": 4.9, "centre_eV": -1.82, "lower_mark_eV": -4.9, "upper_mark_eV": -0.4}, "F 2p": {"electrons_per_atom": 5.6, "centre_eV": -4.33, "lower_mark_eV": -6.8, "upper_mark_eV": -2.7}}, "shares_within_0.3_eV_of_the_valence_band_top_percent": {"O 2p": 59, "Tl 6s": 32, "F 2p": 5, "Tl 6p": 2, "Te 5p": 1, "the rest": 2}, "shares_within_0.3_eV_of_the_conduction_band_bottom_percent": {"Tl 6p": 27, "Te 5s": 24, "O 2p": 23, "F 2p": 15, "Tl 6s": 2, "the rest": 9}, "shares_of_the_highest_filled_state_percent": {"O 2p": 63, "Tl 6s": 30, "F 2p": 3, "Tl 6p": 2, "the rest": 2}, "shares_of_the_lowest_empty_state_percent": {"Te 5s": 25, "O 2p": 25, "Tl 6p": 25, "F 2p": 14, "Tl 6s": 1, "the rest": 9}}, "structure": {"cell": {"a": 10.564, "b": 5.757, "c": 4.824, "beta": 92.48}, "sites": [["Tl", "4i", 0.3134, 0, 0.6977], ["Te", "2a", 0, 0, 0], ["O", "4i", 0.1532, 0, 0.1863], ["F", "8j", 0.062, 0.2427, 0.7625]], "relaxed_in": "r²SCAN+rVV10", "starting_structure": "a calculated one, made by putting other elements into a structure from the Materials Project or the Crystallography Open Database and relaxing it with the learned potential PET-OMat"}, "ground_state": {"method": "r²SCAN+rVV10", "program": "our DFT code", "energy_above_hull_meV_per_atom": 29, "magnetic_order": "none"}, "notes_on_the_results": {"notes": ["The remaining notes are on the crystal's structure and ground state.", "The crystal's strongest bonds, judged by their lengths, formed layers before its relaxation, and now form a three-dimensional network."]}, "run_times": {"this_property": ["Our DFT code, r²SCAN+rVV10 single point with density of states (9 atoms, 5×5×5 k-mesh, 1,452-point k-mesh for the density of states): 25 s on 16 vCPUs (Intel Xeon)."]}}